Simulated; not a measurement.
{"formula": "K2UW2O10", "space_group": "Pnma", "property": "band gap", "method": {"name": "HSE06, without phonons or spin–orbit coupling, but for the values that name the coupling", "program": "dft", "known_error": ""}, "notes": ["The change that spin–orbit coupling makes to the gap is from HSE06 made self-consistent with it.", "HSE06's band edges weren't searched for again with the coupling, so its gap with that may really be narrower.", "Coordinates of k are in the reciprocal axes of the conventional cell."], "caution": "The crystal's structure or ground state is in some doubt; see the notes after the results.", "structure": {"cell": {"a": 14.103, "b": 7.577, "c": 8.622}, "sites": [["K", "4c", 0.1949, 0.25, 0.1519], ["K", "4c", 0.2821, 0.25, 0.6706], ["U", "4c", 0.4957, 0.25, 0.0261], ["W", "8d", 0.0734, 0.502, 0.855], ["O", "4c", 0.0809, 0.25, 0.8676], ["O", "4c", 0.1223, 0.25, 0.4423], ["O", "4c", 0.3693, 0.25, 0.9894], ["O", "4c", 0.4635, 0.25, 0.3124], ["O", "8d", 0.0161, 0.0281, 0.651], ["O", "8d", 0.0769, 0.534, 0.0655], ["O", "8d", 0.1926, 0.5307, 0.8099]], "relaxed_in": "r²SCAN", "starting_structure": "a measured one from the Crystallography Open Database"}, "values": {"band_gap_eV": 4.02, "gap_type": "indirect", "valence_top_at": "zone-boundary point k = (0.5, 0, 0.5)", "conduction_bottom_at": "Γ", "least_direct_gap_eV": 4.08, "least_direct_gap_at": "Γ", "band_gap_with_spin_orbit_eV": 3.79, "least_direct_gap_with_spin_orbit_eV": 3.85}, "ground_state": {"method": "r²SCAN", "program": "dft", "energy_above_hull_meV_per_atom": 0, "band_gap_eV": 2.47, "band_gap_with_spin_orbit_eV": 2.14, "magnetic_order": "none"}, "notes_on_the_results": {"notes": ["A uranyl group also absorbs light from about 2.5 eV (Skrodzki et al., 2018, Sci. Rep. 8, 11629), by an excitation within the group, which a band gap leaves out.", "The remaining notes are on the crystal's structure and ground state.", "The ground state's band edges weren't searched for again with spin–orbit coupling, so its gap with that may be too wide."]}, "run_times": {"this_property": ["HSE06 single point with band energies, 2 runs (60 atoms): 2.8 min (4 k-points, bands at 1 k-point) and 6.8 min (8 k-points, bands at 4 k-points) on 32 vCPUs (AMD EPYC).", "HSE06+SOC single point with band energies (60 atoms, 4 k-points, bands at 1 k-point): 31 min on 32 vCPUs (Intel Xeon).", "Together these used 21 vCPU-hours."]}}